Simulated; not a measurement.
{"formula": "MgZn2Cl6", "space_group": "Ibam", "property": "electric field gradients and quadrupole couplings", "method": {"name": "r²SCAN+rVV10", "program": "dft", "known_error": "In our tests on 74 crystals, 83 quadrupole couplings of various elements lay typically 10% from the measured ones, and within 25% four times in five, though small ones can be far off."}, "notes": ["The gradients are for atoms at rest. Vzz is the tensor's principal value of largest size. A coupling is the size of eQVzz/h, for the isotope's tabulated quadrupole moment Q (Stone, IAEA, INDC(NDS)-0833, 2021). A site's number counts its element's sites in the structure's order.", "The remaining notes are on the crystal's structure and ground state.", "The gap of a halide in r²SCAN+rVV10 is typically 25 to 35% too narrow, by our tests."], "caution": "Some of these results are doubtful; see the notes after them.", "structure": {"cell": {"a": 6.06, "b": 12.889, "c": 12.235}, "sites": [["Mg", "4a", 0, 0, 0.25], ["Zn", "8j", 0.1174, 0.1752, 0], ["Cl", "8j", 0.2445, 0.3422, 0], ["Cl", "16k", 0.2453, 0.3977, 0.3465]], "relaxed_in": "r²SCAN+rVV10", "starting_structure": "a calculated one from the Alexandria database"}, "values": {"sites": {"Mg": {"Vzz_1e21_V_per_m2": -0.71, "asymmetry": 0.95, "isotope": "25Mg", "quadrupole_coupling_size_MHz": 3.42, "highest_NQR_line_MHz": 0.911}, "Zn": {"Vzz_1e21_V_per_m2": -1.62, "asymmetry": 0.81, "isotope": "67Zn", "quadrupole_coupling_size_MHz": 4.77, "highest_NQR_line_MHz": 1.3}, "Cl1": {"Vzz_1e21_V_per_m2": -12.0, "asymmetry": 0.7, "Vzz_axis": "along c", "isotope": "35Cl", "quadrupole_coupling_size_MHz": 23.7, "highest_NQR_line_MHz": 12.8}, "Cl2": {"Vzz_1e21_V_per_m2": 10.0, "asymmetry": 0.81, "Vzz_axis": "at 15° to its shortest bond (to Zn)", "isotope": "35Cl", "quadrupole_coupling_size_MHz": 19.8, "highest_NQR_line_MHz": 10.9}}}, "ground_state": {"method": "r²SCAN+rVV10", "program": "dft", "energy_above_hull_meV_per_atom": 57, "magnetic_order": "none"}, "notes_on_the_results": {"notes": ["By Löwdin's projections, Cl1's p orbital along the axis of Vzz holds 1.98 electrons, and the two across it 1.83 each on average; Cl2's p orbital along the axis of Vzz holds 1.81 electrons, and the two across it 1.95 each on average. These counts move charge from anions to cations, so they compare only between sites with like neighbours, and to about 0.03 electron. In our tests an imbalance of under 0.2 electron followed the gradient poorly.", "Where the asymmetry is near 1, Vzz's sign and axis say little.", "The remaining notes are on the crystal's structure and ground state.", "The crystal's relaxation moved far from the starting structure.", "The crystal's relaxation began in space group C2/c with 18 atoms in the primitive cell, and ended within 0.03 Å of the higher symmetry of space group Ibam."]}, "run_times": {"this_property": ["r²SCAN+rVV10 single point with electric field gradients (18 atoms, 81 k-points): 13 s on 16 vCPUs (Intel Xeon).", "r²SCAN+rVV10 single point (18 atoms, 81 k-points): 18 s on 16 vCPUs (Intel Xeon).", "Together these used 8.3 vCPU-minutes."]}}